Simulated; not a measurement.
{"formula": "Y3ZnAl3Sn2", "space_group": "P-62m", "property": "relaxed structure and formation energy", "method": {"name": "r²SCAN", "program": "dft", "known_error": "On alloys and other crystals with few anions or none in our tests, it missed measured formation enthalpies by 0.05 eV per atom and volumes by 1.5% on average. Its competing phases and elements may have used any of our builds. Put on one zero, their energies agreed within 0.13 meV per atom in nine of ten, but about one magnetic run in fifty ended in another state."}, "notes": ["A learned potential took the relaxation's first steps, and DFT finished it. No distortion of lower symmetry was looked for, except any that an order of spins or orbitals brings, so the crystal may be unstable against one.", "The values with spin–orbit coupling rest on a further run, with no atom moved. All the others leave it out.", "The hull is built from a list of measured and predicted phases of these elements, in the same method. Most of those were relaxed by a learned potential and then loosely by DFT, which in a few left the potential's cell as it was.", "In our tests the cohesive energies of 22 transition metals missed by 0.4 eV per atom on average, and a compound carries its elements' errors in proportion.", "The states at the Fermi level are averaged over about 0.1 eV.", "The formation energy is relative to hcp Y (ferromagnetic in r²SCAN, unlike the real metal; the moments lower that metal by about 40 meV per Y atom), hcp Zn, fcc Al and grey Sn.", "Our list of phases has no other structure of this formula, so none was compared.", "r²SCAN puts grey tin, the reference for Sn, about 0.1 eV per atom too far below white tin, the metal (against the real difference in Mehl et al., arXiv:2010.07168). So a metal's formation energy can be about 0.1 eV too high for each Sn atom, as our fit to measured intermetallics also finds, with a wide scatter. That changes its energy above the hull only where elemental Sn is a competing phase."], "values": {"formation_energy_eV_per_atom": -0.586, "energy_above_hull_meV_per_atom": 40, "cohesive_energy_eV_per_atom": 4.04, "band_gap_eV": 0.0, "states_at_fermi_level_per_eV_per_atom": 0.41, "unenhanced_sommerfeld_coefficient_mJ_per_K2_per_mol_of_atoms": 0.96, "density_g_per_cm3": 5.41, "volume_Å3_per_atom": 22.17, "magnetic_order": "none", "formation_energy_with_spin_orbit_eV_per_atom": -0.587, "band_gap_with_spin_orbit_eV": 0.0, "states_at_fermi_level_with_spin_orbit_per_eV_per_atom": 0.4, "dimensions_of_bonding": 3, "is_polar": false, "nearest_neighbours_Å": {"Zn–Al": 2.72, "Y–Zn": 2.84, "Al–Sn": 2.91}, "neighbours": {"Y": "1 Zn at 2.84 Å, 4 Sn at 3.12 Å and 6 Al (4 at 3.27 and 2 at 3.54 Å)", "Zn": "6 Al at 2.72 Å and 3 Y at 2.84 Å", "Al": "2 Zn at 2.72 Å, 2 Sn at 2.91 Å, 2 Al at 2.92 Å and 6 Y (4 at 3.27 and 2 at 3.54 Å)", "Sn": "3 Al at 2.91 Å and 6 Y at 3.12 Å"}, "shortest_distances_of_other_pairs_Å": {"Y–Y": 3.95}, "lowest_mixture_of_other_formulas": [{"formula": "YAl3", "space_group": "P6_3/mmc", "share_of_atoms": 0.444, "formation_energy_eV_per_atom": -0.468, "structure_is_from": "the Materials Project"}, {"formula": "YZnSn", "space_group": "P6_3/mmc", "share_of_atoms": 0.333, "formation_energy_eV_per_atom": -0.685, "structure_is_from": "the Materials Project"}, {"formula": "YSn", "space_group": "Cmcm", "share_of_atoms": 0.222, "formation_energy_eV_per_atom": -0.853, "structure_is_by_analogy": true}], "energy_above_that_mixture_meV_per_atom": 40}, "structure": {"cell": {"a": 7.349, "c": 4.266}, "sites": [["Y", "3f", 0.3867, 0, 0], ["Zn", "1a", 0, 0, 0], ["Al", "3g", 0.7706, 0, 0.5], ["Sn", "2d", "1/3", "2/3", 0.5]], "relaxed_in": "r²SCAN", "before_relaxation": {"source": "a calculated one from the Alexandria database", "space_group": "P-62m", "cell": {"a": 7.38, "c": 4.281}, "sites": [["Y", "3f", 0.3861, 0, 0], ["Zn", "1a", 0, 0, 0], ["Al", "3g", 0.7678, 0, 0.5], ["Sn", "2d", "1/3", "2/3", 0.5]]}}, "notes_on_the_results": {"notes": ["No lower state came from starting with parallel or opposed spins."]}, "run_times": {"relaxation_and_ground_state": ["The learned potential PET-MAD, first guess at the structure, which DFT may not use (9 atoms): 12 s on 4 vCPUs (AMD EPYC).", "r²SCAN single point, 9 runs: from 11 s (9 atoms, 200 k-points, light settings) to 30 s (9 atoms, 200 k-points, spin-polarised, light settings) on 4 vCPUs (AMD EPYC), summing to 3.0 min.", "r²SCAN single point, 3 runs (18 atoms, spin-polarised, light settings): from 14 s (100 k-points) to 17 s (144 k-points) on 16 vCPUs (AMD EPYC), summing to 46 s.", "r²SCAN relaxation (9 atoms, 225 k-points, 5 steps): 21 s on 4 vCPUs (AMD EPYC).", "r²SCAN single point with band energies (9 atoms, 243 k-points, bands at 120 k-points): 13 s on 16 vCPUs (AMD EPYC).", "r²SCAN single point with density of states (9 atoms, 112 k-points, 896-point k-mesh for the density of states): 17 s on 4 vCPUs (AMD EPYC).", "r²SCAN+SOC single point with density of states (9 atoms, 112 k-points, 896-point k-mesh for the density of states): 18 s on 16 vCPUs (AMD EPYC).", "Together these used 36 vCPU-minutes."]}}